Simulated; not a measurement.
{"formula": "GeSb4Se7", "space_group": "P-3m1", "property": "point defect", "of": {"defect": "Se vacancy", "site": ["Se", "2d", "1/3", "2/3", 0.6521]}, "method": {"name": "DD-RSH-CAM supercell at one k-point, with the atoms held where r²SCAN+rVV10 left them after a search in PBEsol, and corrected for its size", "program": "VASP 6.6.1, with our DFT code for the band gap and the permittivities, and pydefect 0.10.1 for the correction", "known_error": "Seven anion vacancies' levels were 0.2 eV from measured ones on average."}, "notes": ["Those differ slightly, which adds to the error of any difference between the runs, and can by itself fail a check.", "The remaining notes are on the crystal's structure and ground state.", "The ground state's two gaps alone don't show whether spin–orbit coupling has inverted the bands."], "caution": "Some of these results are doubtful; see the notes after them.", "structure": {"cell": {"a": 4.017, "c": 22.573}, "sites": [["Ge", "1a", 0, 0, 0], ["Sb", "2d", "1/3", "2/3", 0.1544], ["Sb", "2d", "1/3", "2/3", 0.4166], ["Se", "1b", 0, 0, 0.5], ["Se", "2c", 0, 0, 0.2228], ["Se", "2d", "1/3", "2/3", 0.6521], ["Se", "2d", "1/3", "2/3", 0.9298]], "relaxed_in": "r²SCAN+rVV10", "starting_structure": "a calculated one from the Alexandria database"}, "values": {"host_band_gap_eV": 0.3, "stable_charges": null, "transition_levels": [{"charges": "+2/+1", "above_valence_band_eV": null, "below_conduction_band_eV": null}, {"charges": "+1/0", "above_valence_band_eV": null, "below_conduction_band_eV": null}]}, "ground_state": {"method": "r²SCAN+rVV10", "program": "our DFT code", "energy_above_hull_meV_per_atom": 25, "magnetic_order": "none"}, "notes_on_the_results": {"notes": ["Charges from +2 to 0 were calculated, in a supercell of 84 atoms whose images lie 10.6 Å apart. There, at one mean-value k-point, away from Γ, VASP relaxed nine defect structures with PBEsol, and then, with r²SCAN+rVV10, the best at each charge that the defect held. A relaxation stops, often at its first step in the second functional, once it is predicted to gain under 4 meV more in the first or 8 meV in the second, and that gain is counted. One that runs out of steps may have up to 50 meV left. The size correction (after Kumagai and Oba) uses a static permittivity taken as 19 to over 200 by axis. In our DFT code's perturbation theory with r²SCAN a polar vibration is too near zero in frequency to fix the permittivity, and that vibration is taken as real and very soft. That functional gives this crystal a direct gap of only 0.25 eV, so the permittivity is a rough one, from a coarse k-mesh that avoids the points of high symmetry. Of three sites it is on the one that is lowest at a charge of +2, by 0.06 and 0.16 eV in PBEsol. Its other charges were started only there, and on another site its levels may differ. Of the four sites that Se has, only three were calculated.", "VASP then ran DD-RSH-CAM on two of the defect's structures and on the perfect cell, with the atoms held. Those are the states that were stable in r²SCAN or might become so, and the hybrid hasn't tested any other charge. The valence-band top is the perfect cell's highest level, moved by r²SCAN's step from its k-point to the true top, and the gap of 0.3 eV is DD-RSH-CAM's by our DFT code. These values leave out spin–orbit coupling, which narrows the ground state's gap by 0.10 eV. DD-RSH-CAM's share of exact exchange falls from 100% at short range to 4% at long range, which is the inverse of the crystal's electronic permittivity, and is half way between at 0.4 Å.", "As the Fermi level rises through the gap, the defect's charge seems to go from +2 to +1, then 0. (+2/+1) isn't settled: at a charge of +1, not every starting structure settled in the search for a distortion that traps its electron. (+1/0) isn't settled: at a charge of +1, not every starting structure settled in the search for a distortion that traps its electron. It isn't known whether the defect can turn negative.", "Counting from the valence-band top, the study from r²SCAN+rVV10's energies, in HSE06's gap of 0.4 eV, has (+2/0) unsettled at 0.25 eV.", "At a charge of +2, its 3 nearest Sb (at first 2.79 Å away) move about 0.1 Å outwards.", "The remaining notes are on the crystal's structure and ground state.", "In r²SCAN+rVV10, a gap as narrow as this crystal's is often half the real one, or less."]}, "run_times": {"this_property": ["Our DFT code, r²SCAN DFPT permittivity and Born charges with their ground state (12 atoms, 162 k-points, 972-point k-mesh for the density and further k-points of its own for the field's response): 4.1 min on 16 vCPUs (AMD EPYC).", "Our DFT code, RPA@r²SCAN dielectric matrix at one q-point with its ground state (12 atoms, 4 k-points, 1,316 empty bands, 150 eV screening cutoff): 42 s on 16 vCPUs (AMD EPYC).", "Our DFT code, DD-RSH-CAM single point (12 atoms, 98 k-points): 2.4 min on 16 vCPUs (AMD EPYC).", "Our DFT code, DD-RSH-CAM's screened stand-in single point with band energies, 3 runs (12 atoms, 98 k-points): from 4.6 min (bands at 5 k-points) to 5.0 min (bands at 4 k-points) on 16 vCPUs (AMD EPYC), summing to 14 min.", "Our DFT code, r²SCAN single point, 2 runs (12 atoms): 6 s (36 k-points) and 10 s (162 k-points) on 4 vCPUs (AMD EPYC).", "Our DFT code, r²SCAN single point with band energies (12 atoms, 144 k-points, bands at 71 k-points): 12 s on 16 vCPUs (AMD EPYC).", "Our DFT code, r²SCAN single point with band energies, 3 runs (12 atoms): from 10 s (144 k-points, bands at 3 k-points) to 12 s (98 k-points, bands at 4 k-points) on 4 vCPUs (AMD EPYC), summing to 34 s.", "Our DFT code, HSE06 single point with band energies, 3 runs (12 atoms, 98 k-points): from 2.8 min (bands at 4 k-points) to 3.8 min (bands at 5 k-points) on 16 vCPUs (AMD EPYC), summing to 10 min.", "Our DFT code, r²SCAN DFPT permittivity and Born charges with their ground state (12 atoms, 36 k-points): 2.8 min on 16 vCPUs (AMD EPYC).", "Our DFT code, r²SCAN DFPT Γ-point phonons with their ground state (12 atoms, 36 k-points): 11 min on 16 vCPUs (AMD EPYC).", "pydefect, finite-size charge corrections, 8 runs: 4 to 5 s each on 4 vCPUs (AMD EPYC), summing to 36 s.", "Its runs, timed or not, include those on the perfect crystal, and the semilocal search for the defect's structures."]}}